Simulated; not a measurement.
{"formula": "Au6GaSn", "space_group": "R-3", "property": "Bader charges", "method": {"name": "r²SCAN, with Bader's analysis of the density", "program": "our DFT code", "known_error": "In our tests on over 100 crystals, our DFT code's and VASP's mean charges of an element differed by 0.01 e in the median, and by about 0.3 e at most, in perchlorates, where our DFT code's match a calculation with all the electrons."}, "notes": ["A Bader charge is not an oxidation state: in a salt it's usually smaller, and in an alloy it also counts how the atoms share the space.", "Our own script averages the atoms' charges, and gives any maximum of the density on a bond between two like atoms of a non-metal or metalloid to those atoms.", "Electrons between the atoms, as in an electride, count as an atom's unless the density has a maximum there.", "The values leave out spin–orbit coupling."], "structure": {"cell": {"a": 7.54, "c": 9.104}, "sites": [["Au", "18f", 0.0342, 0.2456, 0.2123], ["Ga", "3a", 0, 0, 0], ["Sn", "3b", 0, 0, 0.5]], "relaxed_in": "r²SCAN", "starting_structure": "a calculated one from the Alexandria database"}, "values": {"mean_charges_e": {"Au": -0.28, "Ga": 0.82, "Sn": 0.88}, "mean_basin_volumes_Å3": {"Au": 20.0, "Ga": 12.4, "Sn": 17.1}}, "ground_state": {"method": "r²SCAN", "program": "our DFT code", "energy_above_hull_meV_per_atom": 70, "magnetic_order": "none"}, "notes_on_the_results": {"notes": ["The remaining notes are on the crystal's structure and ground state.", "The crystal's relaxation began in space group P-1 with 8 atoms in the primitive cell, and ended within 0.03 Å of the higher symmetry of space group R-3."]}, "run_times": {"this_property": ["Our DFT code, r²SCAN single point with Bader charges (8 atoms, 588 k-points): 27 s on 16 vCPUs (AMD EPYC)."]}}